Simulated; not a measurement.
{"formula": "Sr2NbVO6", "space_group": "C2/m", "property": "infrared spectrum", "method": {"name": "r²SCAN+U (U = 1 eV on V), from the harmonic vibrations at Γ and the Born charges, with those charges from Berry phases, and with the electronic permittivity in HSE06", "program": "dft", "known_error": "In our tests of r²SCAN on 200 measured infrared and Raman lines of 41 crystals, half of the frequencies were within 1.6% and nine in ten within 7%, soft ones worst, but no intensity was compared with a measurement; none of those tests was on a magnet."}, "notes": ["In our tests HSE06's electronic permittivity was 5% below the measured one in MnO, and 7 to 25% below PBEsol+U's in four oxides.", "By symmetry, the optical modes are 13Ag + 11Bg, seen in Raman spectra alone; and 12Au + 21Bu, seen in infrared spectra alone.", "Only a few kinds of bond are examined in naming a mode's motion, so it may also stretch others.", "The magnetic order has less symmetry than the atoms, and the modes are averaged over its domains, so any splitting that it causes is left out.", "The lines are at their harmonic, transverse frequencies. Stability away from Γ wasn't calculated. Intensities are areas, averaged over directions and for a mole of the formula as it's written. A relative one has the largest as 100, and is null where symmetry forbids the line. Brackets give the direction of the field that is absorbed. Only the main shares of the kinetic energy are given.", "The remaining notes are on the crystal's structure and ground state.", "The crystal's structure is within 0.1 Å of space group I4/m.", "In our tests on oxides, the gap in r²SCAN with a U missed measured ones by 0.5 eV on average, and was about as often too wide as too narrow.", "r²SCAN+U can choose the wrong magnetic order, or give one to a crystal that really has none."], "caution": "Some of these results are doubtful; see the notes after them.", "values": {"infrared_active_lines": 33, "strongest_line_cm-1": 561, "its_intensity_km_per_mol": 1786, "total_intensity_km_per_mol": 14026, "highest_polar_longitudinal_frequency_cm-1": 776, "lines": [{"frequency_cm-1": 21, "symmetry": "Bg", "relative_intensity": null, "raman_active": true, "kinetic_energy": "O 96%"}, {"frequency_cm-1": 46, "symmetry": "Bg", "relative_intensity": null, "raman_active": true, "kinetic_energy": "O 90%"}, {"frequency_cm-1": 49, "symmetry": "Bg", "relative_intensity": null, "raman_active": true, "kinetic_energy": "O 79%, Sr 21%"}, {"frequency_cm-1": 94, "symmetry": "Au (∥ b)", "relative_intensity": 0, "raman_active": false, "kinetic_energy": "Sr 89%"}, {"frequency_cm-1": 104, "symmetry": "Au (∥ b)", "relative_intensity": 0, "raman_active": false, "kinetic_energy": "Sr 84%, Nb 16%"}, {"frequency_cm-1": 105, "symmetry": "Ag", "relative_intensity": null, "raman_active": true, "kinetic_energy": "Sr 100%"}, {"frequency_cm-1": 105, "symmetry": "Bu (⊥ b)", "relative_intensity": 0, "raman_active": false, "kinetic_energy": "Sr 72%, Nb 24%"}, {"frequency_cm-1": 132, "symmetry": "Bg", "relative_intensity": null, "raman_active": true, "kinetic_energy": "Sr 77%, O 23%"}, {"frequency_cm-1": 134, "symmetry": "Bg", "relative_intensity": null, "raman_active": true, "kinetic_energy": "Sr 94%"}, {"frequency_cm-1": 134, "symmetry": "Bu (⊥ b)", "relative_intensity": 27, "raman_active": false, "kinetic_energy": "Sr 56%, O 26%"}, {"frequency_cm-1": 135, "symmetry": "Bg", "relative_intensity": null, "raman_active": true, "kinetic_energy": "Sr 93%"}, {"frequency_cm-1": 138, "symmetry": "Bu (⊥ b)", "relative_intensity": 24, "raman_active": false, "kinetic_energy": "Sr 57%, O 25%"}, {"frequency_cm-1": 140, "symmetry": "Ag", "relative_intensity": null, "raman_active": true, "kinetic_energy": "Sr 100%"}, {"frequency_cm-1": 144, "symmetry": "Bu (⊥ b)", "relative_intensity": 1, "raman_active": false, "kinetic_energy": "V 29%, O 28%, Nb 24%"}, {"frequency_cm-1": 151, "symmetry": "Ag", "relative_intensity": null, "raman_active": true, "kinetic_energy": "O 99%"}, {"frequency_cm-1": 153, "symmetry": "Au (∥ b)", "relative_intensity": 8, "raman_active": false, "kinetic_energy": "Nb 29%, V 28%, O 24%"}, {"frequency_cm-1": 157, "symmetry": "Au (∥ b)", "relative_intensity": 17, "raman_active": false, "kinetic_energy": "Sr 57%, O 20%"}, {"frequency_cm-1": 164, "symmetry": "Ag", "relative_intensity": null, "raman_active": true, "kinetic_energy": "Sr 96%"}, {"frequency_cm-1": 171, "symmetry": "Bu (⊥ b)", "relative_intensity": 0, "raman_active": false, "kinetic_energy": "Nb 63%, V 30%"}, {"frequency_cm-1": 245, "symmetry": "Bu (⊥ b)", "relative_intensity": 2, "raman_active": false, "kinetic_energy": "O 61%, V 24%"}, {"frequency_cm-1": 256, "symmetry": "Bu (⊥ b)", "relative_intensity": 17, "raman_active": false, "kinetic_energy": "O 83%"}, {"frequency_cm-1": 260, "symmetry": "Au (∥ b)", "relative_intensity": 9, "raman_active": false, "kinetic_energy": "O 67%, Nb 17%"}, {"frequency_cm-1": 266, "symmetry": "Bu (⊥ b)", "relative_intensity": 38, "raman_active": false, "kinetic_energy": "O 83%"}, {"frequency_cm-1": 275, "symmetry": "Bu (⊥ b)", "relative_intensity": 83, "raman_active": false, "kinetic_energy": "O 61%, Nb 19%, V 19%"}, {"frequency_cm-1": 279, "symmetry": "Au (∥ b)", "relative_intensity": 49, "raman_active": false, "kinetic_energy": "O 79%"}, {"frequency_cm-1": 279, "symmetry": "Bu (⊥ b)", "relative_intensity": 37, "raman_active": false, "kinetic_energy": "O 62%, V 21%"}, {"frequency_cm-1": 291, "symmetry": "Bg", "relative_intensity": null, "raman_active": true, "kinetic_energy": "O 100%"}, {"frequency_cm-1": 293, "symmetry": "Ag", "relative_intensity": null, "raman_active": true, "kinetic_energy": "O 99%"}, {"frequency_cm-1": 297, "symmetry": "Bu (⊥ b)", "relative_intensity": 38, "raman_active": false, "kinetic_energy": "O 78%, Nb 15%"}, {"frequency_cm-1": 307, "symmetry": "Bu (⊥ b)", "relative_intensity": 22, "raman_active": false, "kinetic_energy": "O 85%"}, {"frequency_cm-1": 307, "symmetry": "Au (∥ b)", "relative_intensity": 37, "raman_active": false, "kinetic_energy": "O 82%"}, {"frequency_cm-1": 338, "symmetry": "Bg", "relative_intensity": null, "raman_active": true, "kinetic_energy": "O 100%"}, {"frequency_cm-1": 339, "symmetry": "Ag", "relative_intensity": null, "raman_active": true, "kinetic_energy": "O 99%"}, {"frequency_cm-1": 339, "symmetry": "Bu (⊥ b)", "relative_intensity": 25, "raman_active": false, "kinetic_energy": "O 56%, Nb 30%"}, {"frequency_cm-1": 347, "symmetry": "Au (∥ b)", "relative_intensity": 20, "raman_active": false, "kinetic_energy": "O 44%, Nb 38%, V 17%"}, {"frequency_cm-1": 364, "symmetry": "Au (∥ b)", "relative_intensity": 20, "raman_active": false, "kinetic_energy": "V 64%, O 24%"}, {"frequency_cm-1": 365, "symmetry": "Bu (⊥ b)", "relative_intensity": 10, "raman_active": false, "kinetic_energy": "V 71%, Nb 20%"}, {"frequency_cm-1": 373, "symmetry": "Bu (⊥ b)", "relative_intensity": 11, "raman_active": false, "kinetic_energy": "V 63%, Nb 31%"}, {"frequency_cm-1": 422, "symmetry": "Bg", "relative_intensity": null, "raman_active": true, "kinetic_energy": "O 100%"}, {"frequency_cm-1": 425, "symmetry": "Au (∥ b)", "relative_intensity": 0, "raman_active": false, "kinetic_energy": "O 39%, V 37%, Nb 20%"}, {"frequency_cm-1": 427, "symmetry": "Bu (⊥ b)", "relative_intensity": 0, "raman_active": false, "kinetic_energy": "O 39%, V 37%, Nb 20%"}, {"frequency_cm-1": 430, "symmetry": "Bg", "relative_intensity": null, "raman_active": true, "kinetic_energy": "O 100%"}, {"frequency_cm-1": 430, "symmetry": "Ag", "relative_intensity": null, "raman_active": true, "kinetic_energy": "O 100%"}, {"frequency_cm-1": 449, "symmetry": "Bg", "relative_intensity": null, "raman_active": true, "kinetic_energy": "O 100%"}, {"frequency_cm-1": 494, "symmetry": "Bu (⊥ b)", "relative_intensity": 0, "raman_active": false, "kinetic_energy": "O 61%, V 26%"}, {"frequency_cm-1": 532, "symmetry": "Bu (⊥ b)", "relative_intensity": 13, "raman_active": false, "kinetic_energy": "O 92%", "motion": "stretches Nb–O"}, {"frequency_cm-1": 536, "symmetry": "Au (∥ b)", "relative_intensity": 26, "raman_active": false, "kinetic_energy": "O 98%", "motion": "stretches Nb–O and V–O"}, {"frequency_cm-1": 536, "symmetry": "Bu (⊥ b)", "relative_intensity": 16, "raman_active": false, "kinetic_energy": "O 96%", "motion": "stretches Nb–O and V–O"}, {"frequency_cm-1": 561, "symmetry": "Bu (⊥ b)", "relative_intensity": 100, "raman_active": false, "kinetic_energy": "O 98%", "motion": "stretches Nb–O and V–O"}, {"frequency_cm-1": 567, "symmetry": "Ag", "relative_intensity": null, "raman_active": true, "kinetic_energy": "O 100%", "motion": "stretches Nb–O and V–O"}, {"frequency_cm-1": 583, "symmetry": "Bu (⊥ b)", "relative_intensity": 68, "raman_active": false, "kinetic_energy": "O 93%", "motion": "stretches Nb–O and V–O"}, {"frequency_cm-1": 588, "symmetry": "Au (∥ b)", "relative_intensity": 67, "raman_active": false, "kinetic_energy": "O 94%", "motion": "stretches Nb–O and V–O"}, {"frequency_cm-1": 607, "symmetry": "Ag", "relative_intensity": null, "raman_active": true, "kinetic_energy": "O 100%", "motion": "stretches Nb–O and V–O"}, {"frequency_cm-1": 634, "symmetry": "Ag", "relative_intensity": null, "raman_active": true, "kinetic_energy": "O 100%", "motion": "stretches Nb–O and V–O"}, {"frequency_cm-1": 729, "symmetry": "Ag", "relative_intensity": null, "raman_active": true, "kinetic_energy": "O 100%", "motion": "stretches Nb–O and V–O"}, {"frequency_cm-1": 780, "symmetry": "Ag", "relative_intensity": null, "raman_active": true, "kinetic_energy": "O 100%", "motion": "stretches Nb–O and V–O"}, {"frequency_cm-1": 803, "symmetry": "Ag", "relative_intensity": null, "raman_active": true, "kinetic_energy": "O 100%", "motion": "stretches Nb–O and V–O"}]}, "structure": {"cell": {"a": 7.921, "b": 7.999, "c": 7.852, "beta": 90.01}, "sites": [["Sr", "8j", 0.2497, 0.2498, 0.2498], ["Nb", "2a", 0, 0, 0], ["Nb", "2d", 0, 0.5, 0.5], ["V", "2b", 0, 0.5, 0], ["V", "2c", 0, 0, 0.5], ["O", "4g", 0, 0.2454, 0], ["O", "4h", 0, 0.249, 0.5], ["O", "4i", 0.0314, 0, 0.7489], ["O", "4i", 0.2508, 0, 0.0313], ["O", "4i", 0.2546, 0, 0.4675], ["O", "4i", 0.4681, 0, 0.7508]], "relaxed_in": "r²SCAN+U (U = 1 eV on V)", "starting_structure": "a calculated one from the Alexandria database"}, "ground_state": {"method": "r²SCAN+U", "program": "dft", "energy_above_hull_meV_per_atom": 0, "magnetic_order": "antiferromagnetic"}, "notes_on_the_results": {"notes": ["The second strongest line, at 275 cm⁻¹, is 83% as strong as the strongest, so a small error could make them change places.", "The Born charges, as means over directions and each element's atoms, are 2.55 for Sr, 7.55 for Nb, 4.05 for V and −2.78 for O. A line's dipole needn't follow from the mean Born charges, since their principal values run from 2.75 to 4.82 for V and from −5.06 to −1.63 for O.", "The lowest vibration at Γ, at 21 cm⁻¹, is too near zero to tell whether the crystal would distort.", "The remaining notes are on the crystal's structure and ground state.", "The crystal's relaxation began in space group P2_1/c with 20 atoms in the primitive cell, and didn't keep that symmetry."]}, "run_times": {"this_property": ["r²SCAN+U finite-difference Γ-point phonons with their ground state (40 atoms, 48 k-points, spin-polarised): 1.8 h on 16 vCPUs (Intel Xeon).", "r²SCAN+U single point with Berry-phase polarisation, 61 runs (40 atoms, 5×5×5 k-mesh, spin-polarised): 96 s to 11 min each on 16 vCPUs, summing to 5.5 h.", "HSE06 single point (40 atoms, 16 k-points, spin-polarised): 4.5 h on 16 vCPUs (Intel Xeon).", "HSE06 DFPT permittivity and Born charges with their ground state (40 atoms, 16 k-points, further k-points of its own for the field's response, spin-polarised): 18 min on 32 vCPUs (AMD EPYC).", "Together these used 197 vCPU-hours."]}}